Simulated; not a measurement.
{"series": "Knocking Mo, kicked with one shared ligand, off bare Mo(110), along the normal, after a modification (added F)", "what_changes": "the coverage, and with it the site", "about": "These values are gathered from the members' own records, and the series may have further members that aren't given here. A pair of members is compared in the methods that have both. The methods disagree on it if two put it in opposite orders, each by more than any stated margin, and it's otherwise too close to tell if one is within that margin. Signs are counted likewise. A percentage is null where the mean size is within the margin. Agreement between methods doesn't show that they're right.", "quantities": [{"quantity": "the least kick that takes it off, in eV", "methods_and_checks": ["Molecular dynamics in r²SCAN in VASP, on few k-points, with each threshold found to within 3%. Where surfaces are compared, each has one site, chosen for its few bonds to the host, and beside a foreign atom if any is. It needn't be the easiest site. A group's atoms all get the same velocity, and the threshold for a recoil of just one of them could be quite different. A sample was searched again in other functionals. Three thresholds in r²SCAN were checked against electron-beam damage. A threshold's largest part is the energy to free an atom, which was checked by 24 elements' cohesive energies, without zero-point or spin–orbit terms. In r²SCAN those are a mean of 0.36 eV (6%) off, and the differences between elements 0.51 eV (25%), of which 94% have the right sign. The three thresholds meet the marks that were set beforehand, but those differences miss theirs, of 20%, so a comparison between elemental solids is rough."], "members": [{"member": "1 in the cell, or 1.2 per nm²: MoF from atom 50, with 12 bonds to Mo", "note": "Its own record lists doubts.", "r²SCAN": 8.77}, {"member": "3 in the cell, or 3.6 per nm²: MoF from atom 32, with 12 bonds to Mo", "r²SCAN": 8.86}, {"member": "4 in the cell, or 4.8 per nm²: MoF from atom 53, with 13 bonds to F and Mo", "note": "It probably has to squeeze past another atom.", "r²SCAN": 9.55}, {"member": "6 in the cell, or 7.2 per nm²: MoF from atom 49, with 13 bonds to F and Mo", "note": "It probably has to squeeze past another atom.", "r²SCAN": 8.97}]}, {"quantity": "the frozen removal energy, in eV", "methods_and_checks": ["In VASP, on few k-points. The energy to take the kicked atoms far away with every atom frozen, theirs and the slab's, as single points on the r²SCAN structure. The slab and the free atoms are each neutral, and each the lowest that a few starting spins led to. The other methods start from r²SCAN's electronic states, and only rVV10 has long-range dispersion. Nothing relaxes, so it's more than a desorption energy. It can't be measured."], "members": [{"member": "1 in the cell, or 1.2 per nm²: MoF from atom 50, with 12 bonds to Mo", "note": "Its own record lists doubts.", "r²SCAN": 8.64, "r²SCAN+rVV10": 9.09, "PBEsol": 10.05, "RPBE": 7.77}, {"member": "3 in the cell, or 3.6 per nm²: MoF from atom 32, with 12 bonds to Mo", "r²SCAN": 8.88, "r²SCAN+rVV10": 9.33, "PBEsol": 10.28, "RPBE": 7.98}, {"member": "4 in the cell, or 4.8 per nm²: MoF from atom 53, with 13 bonds to F and Mo", "r²SCAN": 8.54, "r²SCAN+rVV10": 9.02, "PBEsol": 9.94, "RPBE": 7.54}, {"member": "6 in the cell, or 7.2 per nm²: MoF from atom 49, with 13 bonds to F and Mo", "r²SCAN": 8.63, "r²SCAN+rVV10": 9.1, "PBEsol": 10.03, "RPBE": 7.61}], "agreement": {"margin": 0.1, "all methods": {"on_each_member's_sign": {"agree": 4, "disagree": 0}, "on_each_pair's_order": {"agree": 3, "disagree": 0, "too_close_to_tell": 3}}, "r²SCAN+rVV10 against r²SCAN": {"on_each_member's_sign": {"agree": 4, "disagree": 0}, "on_each_pair's_order": {"agree": 3, "disagree": 0, "too_close_to_tell": 3}, "mean_difference": 0.462, "mean_absolute_difference_as_percent_of_the_mean_size": 5.3, "mean_absolute_difference_in_changes_between_members_as_percent_of_their_mean_size": 10.7}, "PBEsol against r²SCAN": {"on_each_member's_sign": {"agree": 4, "disagree": 0}, "on_each_pair's_order": {"agree": 3, "disagree": 0, "too_close_to_tell": 3}, "mean_difference": 1.4, "mean_absolute_difference_as_percent_of_the_mean_size": 16.2, "mean_absolute_difference_in_changes_between_members_as_percent_of_their_mean_size": 2.9}, "RPBE against r²SCAN": {"on_each_member's_sign": {"agree": 4, "disagree": 0}, "on_each_pair's_order": {"agree": 3, "disagree": 0, "too_close_to_tell": 3}, "mean_difference": -0.948, "mean_absolute_difference_as_percent_of_the_mean_size": 10.9, "mean_absolute_difference_in_changes_between_members_as_percent_of_their_mean_size": 53.4}}}]}